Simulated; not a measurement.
{"formula": "C9H14N4O", "space_group": "P-1", "property": "orbital make-up of the electronic states", "method": {"name": "r²SCAN+rVV10, with Löwdin's projections of the states", "program": "our DFT code", "known_error": "In our tests on 61 crystals, our DFT code and VASP agreed within 0.05 eV on a centre and 1 point on a share nine times in ten, but another choice of orbitals often changes a share by 10 to 60% of itself, and typically moves a centre by 0.1 eV, or by 0.3 for an early metal's d and 0.7 for a metal's p."}, "notes": ["Our DFT code projects the states on free atoms' orbitals, made orthogonal by Löwdin's method, and our own script averages over energy, so counts and shares are approximate.", "A shell's centre is the mean energy of the middle 80% of its filled states, over all its element's atoms, and its marks are the means around their 10% and 90% points. Its count includes its share of the bonds, so a formally empty shell has one too.", "Energies are from the valence-band top, and states are counted down to −12 eV. A shell may have gaps between its marks, so its centre is a mean and needn't be a level. Weight in a distant band can pull a mark far out, and the centre too.", "The shares of the highest filled and the lowest empty state are means over any states that are degenerate with them. Those within 0.3 eV can differ, since a flatter band nearby can outweigh that state.", "The rest of the states lies in shells that aren't named, such as most elements' outer s, or in no orbital, as between the atoms.", "The remaining notes are on the crystal's structure and ground state.", "In a crystal of molecules, the gap in r²SCAN+rVV10 was typically 35 to 45% narrower than by G₀W₀ in our tests."], "caution": "Some of these results are doubtful; see the notes after them.", "structure": {"cell": {"a": 6.325, "b": 8.109, "c": 9.042, "alpha": 105.7, "beta": 91.21, "gamma": 93.62}, "sites": [["C", "2i", -0.0132, 0.3457, 0.1416], ["C", "2i", 0.05, 0.422, 0.3142], ["C", "2i", 0.2062, 0.1124, 0.1244], ["C", "2i", 0.2518, 0.025, 0.6669], ["C", "2i", 0.278, 0.3802, 0.3413], ["C", "2i", 0.2792, 0.1829, 0.2966], ["C", "2i", 0.3489, 0.3675, 0.0683], ["C", "2i", 0.4244, 0.4523, 0.2376], ["C", "2i", 0.484, 0.1172, 0.3288], ["H", "2i", -0.0149, 0.1432, 0.6484], ["H", "2i", 0.056, 0.6323, 0.6145], ["H", "2i", 0.0488, 0.5526, 0.9113], ["H", "2i", 0.039, 0.561, 0.3486], ["H", "2i", 0.0647, 0.0254, 0.1135], ["H", "2i", 0.1135, 0.1952, 0.8319], ["H", "2i", 0.1542, 0.7437, 0.8747], ["H", "2i", 0.1654, 0.1364, 0.3688], ["H", "2i", 0.312, 0.4645, 0.0101], ["H", "2i", 0.3295, 0.0415, 0.058], ["H", "2i", 0.3275, 0.4335, 0.4622], ["H", "2i", 0.4197, 0.5918, 0.2668], ["H", "2i", 0.4112, 0.5734, 0.7423], ["H", "2i", 0.4693, 0.2912, 0.0025], ["O", "2i", 0.4165, 0.8138, 0.5345], ["N", "2i", 0.12, 0.1516, 0.7142], ["N", "2i", 0.1573, 0.2513, 0.0569], ["N", "2i", 0.2354, 0.9093, 0.5315], ["N", "2i", 0.423, 0.0102, 0.7579]], "relaxed_in": "r²SCAN+rVV10", "starting_structure": "a measured one from the Crystallography Open Database"}, "values": {"filled_shells": {"C 2p": {"electrons_per_atom": 2.8, "centre_eV": -5.19, "lower_mark_eV": -9.4, "upper_mark_eV": -2.3}, "H 1s": {"electrons_per_atom": 0.7, "centre_eV": -5.61, "lower_mark_eV": -10.3, "upper_mark_eV": -2.3}, "O 2p": {"electrons_per_atom": 4.1, "centre_eV": -5.94, "lower_mark_eV": -10.4, "upper_mark_eV": -2.5}, "N 2p": {"electrons_per_atom": 3.7, "centre_eV": -4.34, "lower_mark_eV": -9.8, "upper_mark_eV": -0.4}}, "shares_within_0.3_eV_of_the_valence_band_top_percent": {"N 2p": 61, "C 2p": 23, "H 1s": 7, "O 2p": 2, "the rest": 7}, "shares_within_0.3_eV_of_the_conduction_band_bottom_percent": {"C 2p": 49, "N 2p": 25, "O 2p": 13, "H 1s": 6, "the rest": 7}, "shares_of_the_highest_filled_state_percent": {"N 2p": 61, "C 2p": 24, "H 1s": 6, "O 2p": 2, "the rest": 7}, "shares_of_the_lowest_empty_state_percent": {"C 2p": 49, "N 2p": 24, "O 2p": 13, "H 1s": 7, "the rest": 7}}, "ground_state": {"method": "r²SCAN+rVV10", "program": "our DFT code", "energy_above_hull_meV_per_atom": 208, "magnetic_order": "none"}, "notes_on_the_results": {"notes": ["What a shell has below the lowest energy that is counted, as in the 2s bands of N, O and F, is left out, so its count can be short. That limit may run through a band here, so the marks and centres of H 1s and O 2p may depend on it.", "The remaining notes are on the crystal's structure and ground state.", "Its volume ends 8% smaller than in the measured structure from which it began. The calculation leaves out thermal and zero-point expansion."]}, "run_times": {"this_property": ["Our DFT code, r²SCAN+rVV10 single point with density of states (56 atoms, 48 k-points, 441-point k-mesh for the density of states): 70 s on 16 vCPUs (AMD EPYC)."]}}